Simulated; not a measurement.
{"formula": "LiSn2Br6", "space_group": "Pnnm", "property": "Mössbauer parameters", "of": {"nucleus": "119Sn"}, "method": {"name": "r²SCAN+rVV10", "program": "dft", "known_error": "In our tests its isomer shifts missed 27 measured ones by 0.12 mm/s on average, and its splittings were typically a quarter off, and too large for tin(II)."}, "notes": ["The parameters are for atoms at rest. Velocities are for the γ ray of 23.87 keV. The splitting has the sign of eQVzz, for the excited level's tabulated quadrupole moment Q of −132 mb (Stone, IAEA, INDC(NDS)-0833, 2021).", "The isomer shift is against CaSnO₃ or SnO₂, from the density at the nucleus by a straight line that is fitted to the measured shifts of 27 sites. How well it ranks similar crystals hasn't been tested.", "Spin–orbit coupling is left out, which can move the gradients at and beside Sn. In our tests it moved some heavy elements' by next to nothing, and Bi's in Bi₂Se₃ by over half.", "Where the asymmetry is near 1, the signs and Vzz's axis say little."], "caution": "The crystal's structure or ground state is in some doubt; see the notes after the results.", "values": {"sites": {"Sn": {"isomer_shift_mm_per_s": 3.49, "quadrupole_splitting_mm_per_s": 0.19, "Vzz_1e21_V_per_m2": -2.01, "asymmetry": 0.88, "Vzz_axis": "towards a neighbouring Br"}}}, "structure": {"cell": {"a": 6.575, "b": 7.054, "c": 11.873}, "sites": [["Li", "2a", 0, 0, 0], ["Sn", "4f", 0, 0.5, 0.1731], ["Br", "4g", 0.2373, 0.3216, 0], ["Br", "8h", 0.243, 0.8283, 0.1619]], "relaxed_in": "r²SCAN+rVV10", "starting_structure": "a calculated one from the Alexandria database"}, "ground_state": {"method": "r²SCAN+rVV10", "program": "dft", "energy_above_hull_meV_per_atom": 72, "magnetic_order": "none"}, "notes_on_the_results": {"notes": ["By Löwdin's projections, Sn's valence shell holds 1.76 s and 1.59 p electrons, of which the p orbital along the axis of Vzz holds 0.54 electrons, and the two across it 0.53 each on average. These counts move charge from anions to cations, so they compare only between sites with like neighbours, and to about 0.03 electron. In our tests an imbalance of under 0.2 electron followed the gradient poorly. In a few test crystals an s electron was worth about +3.6 mm/s of shift, and a p electron −0.4.", "The remaining notes are on the crystal's structure and ground state.", "In our runs, under 1% of the halogen-rich crystals that began from a measured structure were metals without moments. So the real crystal may distort, split its valences or take moments, and have a gap, though HSE06 seldom opened one in such a metal's own structure."]}, "run_times": {"this_property": ["r²SCAN+rVV10 single point with electric field gradients, 2 runs (18 atoms): 16 s (150 k-points) and 36 s (336 k-points) on 16 vCPUs (Intel Xeon).", "r²SCAN+rVV10 single point (18 atoms, 150 k-points): 24 s on 16 vCPUs (Intel Xeon).", "Together these used 20 vCPU-minutes."]}}